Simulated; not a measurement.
{"formula": "Cr5SnS8", "space_group": "Cm", "property": "band gap", "method": {"name": "HSE06, without phonons or spin–orbit coupling", "program": "dft", "known_error": "In our tests HSE06 left no gap in two magnets that are measured to have one of about 1 eV or more."}, "notes": ["The calculation keeps the crystal's symmetry, so it could miss a gap that needs orbitals or charges to order, or atoms to pair.", "The remaining notes are on the crystal's structure and ground state.", "Without a U, r²SCAN can turn an insulating sulfide or selenide with moments into a metal, as r²SCAN did GaV₄S₈ in our tests, though most such metals had no gap in HSE06 either.", "r²SCAN can give a metal moments that are too large, or that the real one lacks, and can choose the wrong order.", "r²SCAN's large moments on Cr made several metals' volumes over 5% too large in our tests."], "caution": "The crystal's structure or ground state is in some doubt; see the notes after the results.", "structure": {"cell": {"a": 18.052, "b": 3.441, "c": 8.627, "beta": 103.57}, "sites": [["Cr", "2a", 0, 0, 0], ["Cr", "2a", 0.0446, 0, 0.3518], ["Cr", "2a", 0.3469, 0, 0.021], ["Cr", "2a", 0.635, 0, 0.6857], ["Cr", "2a", 0.6843, 0, 0.0437], ["Sn", "2a", 0.8113, 0, 0.5737], ["S", "2a", 0.1044, 0, 0.8625], ["S", "2a", 0.1701, 0, 0.5238], ["S", "2a", 0.2568, 0, 0.1879], ["S", "2a", 0.4308, 0, 0.8433], ["S", "2a", 0.5138, 0, 0.5101], ["S", "2a", 0.5788, 0, 0.1702], ["S", "2a", 0.7713, 0, 0.8582], ["S", "2a", 0.9175, 0, 0.1778]], "relaxed_in": "r²SCAN", "starting_structure": "a calculated one from the Alexandria database"}, "values": {"band_gap_eV": 0.0}, "ground_state": {"method": "r²SCAN", "program": "dft", "energy_above_hull_meV_per_atom": 53, "band_gap_eV": 0.0, "band_gap_with_spin_orbit_eV": 0.0, "magnetic_order": "antiferromagnetic", "kind_of_order_is_decided_in_this_method": false}, "notes_on_the_results": {"notes": ["The remaining notes are on the crystal's structure and ground state.", "The magnetic order is undecided, since the lowest states are too close to rank with confidence.", "The ground state's Fermi level lies about 0.7 eV above a gap of about 0.4 eV, with 2 electrons between them for every 28 atoms."]}, "run_times": {"this_property": ["HSE06 single point with band energies, 2 runs (28 atoms, 45 k-points, bands at 7 k-points, spin-polarised): 31 to 33 min each on 32 vCPUs (AMD EPYC).", "PBEsol+U single point, 6 runs (28 atoms, 12 k-points, spin-polarised): 19 to 33 s each on 4 vCPUs (AMD EPYC), summing to 2.6 min.", "PBEsol+U search for the lowest filling of the orbitals (28 atoms, 12 k-points, spin-polarised, light settings): 4.5 min on 4 vCPUs (AMD EPYC).", "Together these used 35 vCPU-hours."]}}